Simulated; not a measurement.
{"formula": "HfTi2AuN", "space_group": "P4/mmm", "property": "optical response and colour of a metal", "method": {"name": "r²SCAN", "program": "dft", "known_error": "In our tests on 21 metals, its reflectance near 633 nm missed the measured one by 4 percentage points in the median, but by 19 to 28 in copper, TiN and AuAl₂, and in an earlier test by 38 in VN."}, "notes": ["The spectrum is that of independent particles, without local fields or spin–orbit coupling. The free electrons' damping isn't calculated, but taken as 0.1 eV. The transitions between bands are smeared by 0.1 eV, and their lifetimes, which would smooth peaks and dips, are left out.", "A reflectance is a flat surface's at normal incidence, and the colour is that of its mirror reflection in daylight. They and ε are means over polarisations. The film is free-standing and has that mean ε, and the sunlight is AM1.5G. The sphere is far smaller than the wavelength, and a value for a range is a mean over photon energy. The dip is the lowest clear local minimum from 390 to 750 nm, and its place is only rough.", "r²SCAN puts the filled d bands of Au too high, so any transitions from them begin too low, in a true metal by some tenths of an eV. These are the figures of the magnetic order that is given, and can change much with that order. The plasma energy and colour can be far off if the moments are false.", "The lowest plasmon is taken as the first energy at which ε₁ rises through zero with an ε₂ under 2, or under 5 if that zero is sharp. The strongest peak of energy loss can lie far higher. Over 8 eV ε₁ often grazes zero, so the plasmon can be many eV wide, and another zero could have counted. Its energy hasn't been tested against measurement.", "The remaining notes are on the crystal's structure and ground state.", "r²SCAN can give a metal moments that are too large, or that the real one lacks, and can choose the wrong order."], "structure": {"cell": {"a": 4.118, "c": 4.417}, "sites": [["Hf", "1a", 0, 0, 0], ["Ti", "2e", 0, 0.5, 0.5], ["Au", "1c", 0.5, 0.5, 0], ["N", "1b", 0, 0, 0.5]], "relaxed_in": "r²SCAN", "starting_structure": "a calculated one from the Alexandria database"}, "values": {"unscreened_plasma_energy_of_free_electrons_eV": 2.87, "least_unscreened_plasma_energy_over_polarisations_eV": 2.26, "polarisation_of_plasmon_and_onset": "across c", "lowest_plasmon_eV": 13.82, "interband_onset_eV": null, "reflectance_percent": {"450 nm": 54, "550 nm": 48, "633 nm": 54, "650 nm": 54}, "permittivity_at_633_nm": {"ε1": 2.2, "ε2": 22}, "dip_in_reflectance": {"wavelength_nm": 550, "reflectance_percent": 48}, "interband_ε2": {"0.5 eV": 24, "0.75 eV": 20, "1 eV": 35, "1.25 eV": 25, "1.5 eV": 24, "2 eV": 21, "3 eV": 12, "5 eV": 8.5}, "colour_CIELAB": {"L*": 76, "a*": 3, "b*": -3, "C*": 4}, "sunlight_absorbed_by_an_opaque_piece_percent": 47, "daylight_through_a_10_nm_film_percent": 24, "width_of_hyperbolic_range_eV": 0.0, "absorption_of_a_small_sphere_in_water_um2_per_um3": {"400 to 700 nm": 15, "700 to 1350 nm": 4.4}, "mean_interband_ε2_from_800_to_2500_nm": 25}, "ground_state": {"method": "r²SCAN", "program": "dft", "energy_above_hull_meV_per_atom": 16, "magnetic_order": "antiferromagnetic"}, "notes_on_the_results": {"notes": ["The free electrons' plasma energy is 2.87 eV (3.1 across c and 2.3 along c). The plasmon is given for light polarised across c, where the crystal conducts best. That polarisation's ε₁ first rises through zero at 0.57 eV, but with an ε₂ of 29 that is too damped to count as a plasmon. The lowest zero that is sharp, or has little loss, is the plasmon at 13.82 eV.", "Up to 8 eV, the mean ε₂ of the transitions between bands has local peaks of 36 at 1.0 eV and 9.5 at 6.4 eV. For light polarised across c, the ε₂ of the transitions between bands is already over 1 at 0.3 eV, the lowest energy that is looked at, so no onset is given. A clear window, in which it stays under 1 just above the plasmon, is looked for only where the plasmon lies under 5 eV.", "At 633 nm, by axis, ε is 3.9 + 22i across c and −1.2 + 21i along c. Depending on the polarisation, it reflects 53% across c and 56% along c, a contrast of 3 points.", "The absorption of a small sphere of it in water has no strong, clear peak between 0.5 and 5 eV, but rises to 45 μm² per μm³ by 5 eV. The sphere's plasmon needs ε₁ near −3.5 and a small ε₂.", "From 1.82 eV to 2.04 eV, ε₁ is negative for one polarisation and positive for another, and that is the widest of several such stretches. But to count as hyperbolic it has to be larger in size than ε₂ in both, and no such range is 0.05 eV wide. Within that stretch it comes nearest at 1.92 eV, where ε is 4.7 + 22i across c and −1.4 + 23i along c."]}, "run_times": {"this_property": ["r²SCAN single point with independent-particle optics (10 atoms, 576 k-points, 151 bands, k·p interpolation between the k-points, spin-polarised): 3.0 min on 4 vCPUs (AMD EPYC)."]}}